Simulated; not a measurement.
{"formula": "LaCoSn3", "space_group": "I4mm", "property": "relaxed structure and formation energy", "method": {"name": "r²SCAN", "program": "dft", "known_error": "On alloys and other crystals with few anions or none in our tests, it missed measured formation enthalpies by 0.05 eV per atom and volumes by 1.5% on average. Its competing phases and elements may have used any of our builds. Put on one zero, their energies agreed within 0.13 meV per atom in nine of ten, but about one magnetic run in fifty ended in another state."}, "notes": ["A learned potential took the relaxation's first steps, and DFT finished it. No distortion of lower symmetry was looked for, except any that an order of spins or orbitals brings, so the crystal may be unstable against one.", "The values with spin–orbit coupling rest on a further run, with no atom moved. All the others leave it out.", "The hull is built from a list of measured and predicted phases of these elements, in the same method. Most of those were relaxed by a learned potential and then loosely by DFT, which in a few left the potential's cell as it was.", "In our tests the cohesive energies of 22 transition metals missed by 0.4 eV per atom on average, and a compound carries its elements' errors in proportion.", "The states at the Fermi level are averaged over about 0.1 eV.", "A label such as Sn1 counts that element's sites, in the structure's order.", "The formation energy is relative to double hcp La, ferromagnetic fcc Co (lower in r²SCAN than its usual form) and grey Sn.", "Our list of phases has no other structure of this formula, so none was compared.", "r²SCAN puts the magnetic metals Cr, Fe and Co too low in energy beside many of their compounds, so one that has been made can seem unstable, most of all where that element is among its competing phases. In our tests, the formation energies of CoSb, Co₂P, Zr₂Co, HfCo₂, FeGe, FeSi and Cr₃Si lay about 0.1 to 0.2 eV per atom above measured ones, but those of Pt's alloys with Cr or Fe (CrPt₃, FePt, FePt₃ and Fe₃Pt) lay about as far below. r²SCAN puts grey tin, the reference for Sn, about 0.1 eV per atom too far below white tin, the metal (against the real difference in Mehl et al., arXiv:2010.07168). So a metal's formation energy can be about 0.1 eV too high for each Sn atom, as our fit to measured intermetallics also finds, with a wide scatter. That changes its energy above the hull only where elemental Sn is a competing phase."], "values": {"formation_energy_eV_per_atom": -0.433, "energy_above_hull_meV_per_atom": 16, "cohesive_energy_eV_per_atom": 4.12, "band_gap_eV": 0.0, "states_at_fermi_level_per_eV_per_atom": 0.4, "unenhanced_sommerfeld_coefficient_mJ_per_K2_per_mol_of_atoms": 0.95, "density_g_per_cm3": 7.75, "volume_Å3_per_atom": 23.74, "magnetic_order": "none", "formation_energy_with_spin_orbit_eV_per_atom": -0.434, "band_gap_with_spin_orbit_eV": 0.0, "states_at_fermi_level_with_spin_orbit_per_eV_per_atom": 0.4, "dimensions_of_bonding": 3, "is_polar": true, "nearest_neighbours_Å": {"Co–Sn": 2.43, "La–Sn": 3.37}, "neighbours": {"La": "12 Sn (4 at 3.37, 4 at 3.48 and 4 at 3.65 Å) and 1 Co at 3.44 Å", "Co": "5 Sn (1 at 2.43 and 4 at 2.51 Å) and 1 La at 3.44 Å", "Sn1": "1 Co at 2.43 Å, 4 Sn at 3.13 Å and 4 La at 3.37 Å", "Sn2": "2 Co at 2.51 Å (139° apart), 6 Sn (2 at 3.13 and 4 at 3.33 Å) and 4 La (2 at 3.48 and 2 at 3.65 Å)"}, "lowest_mixture_of_other_formulas": [{"formula": "La2Sn5", "space_group": "Cmmm", "share_of_atoms": 0.7, "formation_energy_eV_per_atom": -0.641, "structure_is_from": "the Materials Project"}, {"formula": "Co", "share_of_atoms": 0.2}, {"formula": "Sn", "share_of_atoms": 0.1}], "energy_above_that_mixture_meV_per_atom": 16}, "structure": {"cell": {"a": 4.705, "c": 10.726}, "sites": [["La", "2a", 0, 0, 0], ["Co", "2a", 0, 0, 0.3207], ["Sn", "2a", 0, 0, 0.5476], ["Sn", "4b", 0, 0.5, 0.2394]], "relaxed_in": "r²SCAN", "before_relaxation": {"source": "a calculated one from the Alexandria database", "space_group": "I4mm", "cell": {"a": 4.718, "c": 10.76}, "sites": [["La", "2a", 0, 0, 0], ["Co", "2a", 0, 0, 0.321], ["Sn", "2a", 0, 0, 0.5482], ["Sn", "4b", 0, 0.5, 0.24]]}}, "notes_on_the_results": {"notes": ["The relaxed crystal is itself among the listed phases, one built by analogy with a form of LaCoGe₃.", "No lower state came from starting with parallel or opposed spins."]}, "run_times": {"relaxation_and_ground_state": ["The learned potential PET-OMat, first guess at the structure, which DFT may not use (5 atoms): 12 s on 4 vCPUs (AMD EPYC).", "r²SCAN single point, 8 runs: from 7 s (5 atoms, 256 k-points, light settings) to 31 s (10 atoms, 128 k-points, spin-polarised, light settings) on 4 vCPUs (AMD EPYC), summing to 2.1 min.", "r²SCAN single point (10 atoms, 128 k-points, spin-polarised, light settings): 10 s on 16 vCPUs (AMD EPYC).", "r²SCAN relaxation (5 atoms, 400 k-points, 5 steps): 17 s on 4 vCPUs (AMD EPYC).", "r²SCAN single point with band energies (5 atoms, 400 k-points, bands at 172 k-points): 30 s on 4 vCPUs (AMD EPYC).", "r²SCAN single point with density of states (5 atoms, 147 k-points, 1,176-point k-mesh for the density of states): 13 s on 4 vCPUs (AMD EPYC).", "r²SCAN+SOC single point with density of states (5 atoms, 147 k-points, 1,176-point k-mesh for the density of states): 16 s on 16 vCPUs (AMD EPYC).", "Together these used 20 vCPU-minutes."]}}